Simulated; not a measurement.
{"formula": "Ca2Ir2Sn", "space_group": "Immm", "property": "plasma frequency and Fermi velocity", "method": {"name": "r²SCAN", "program": "The DFT code and BoltzTraP2 26.3.1", "known_error": "In our tests on 28 metals, its plasma frequencies missed the measured ones by 13% in the median and were mostly too high, most of all in the magnets Fe and FeSn, at 1.7 and 2.6 times the measured."}, "notes": ["BoltzTraP2 interpolated the bands from 298 irreducible k-points. The sums over the Fermi surface are at 300 K, without spin–orbit coupling. The plasma frequency is Drude's, unscreened. All electrons are taken to have one mean free path λ, which isn't calculated. Correlations that make electrons heavier are left out."], "caution": "The crystal's structure or ground state is in some doubt; see the notes after the results.", "values": {"plasma_frequency_eV": 3.85, "rms_fermi_velocity_1e5_m_per_s": 5.47, "resistivity_times_mean_free_path_1e-16_ohm_m2": 19.6, "lowest_plasma_frequency_eV": 2.93, "highest_plasma_frequency_eV": 4.46, "resistivity_times_mean_free_path_along_best_axis_1e-16_ohm_m2": 16.4, "resistivity_times_mean_free_path_along_worst_axis_1e-16_ohm_m2": 30.7}, "structure": {"cell": {"a": 4.206, "b": 5.828, "c": 9.043}, "sites": [["Ca", "4i", 0, 0, 0.295], ["Ir", "4g", 0, 0.2872, 0], ["Sn", "2b", 0, 0.5, 0.5]], "relaxed_in": "r²SCAN", "starting_structure": "a calculated one from the Alexandria database"}, "ground_state": {"method": "r²SCAN", "program": "dft", "energy_above_hull_meV_per_atom": 51, "magnetic_order": "none"}, "notes_on_the_results": {"notes": ["The plasma frequency is 4.46 eV along a, 3.99 along b and 2.93 along c, with a root mean square of 3.85. On their own k-mesh, these sums have 0.42 states per eV and atom at the Fermi level.", "The resistivity times λ is 16.4 × 10⁻¹⁶ Ω m² along a, 16.7 along b and 30.7 along c, with a harmonic mean of 19.6.", "The remaining notes are on the crystal's structure and ground state.", "The crystal lies 51 meV per atom above another structure of this formula, one built by analogy with a form of Ca₂Ir₂Si, in space group C2/c."]}, "run_times": {"this_property": ["r²SCAN single point with band energies, 3 runs (5 atoms, 576 k-points): from 15 s (bands at 298 k-points) to 27 s (bands at 320 k-points) on 4 vCPUs (Intel Xeon), summing to 60 s.", "BoltzTraP2, band interpolation and Boltzmann transport, 2 runs (5 atoms, 3 bands): 7 s (120 irreducible k-points) and 7 s (298 irreducible k-points) on 4 vCPUs (AMD EPYC).", "Together these used 4.9 vCPU-minutes."]}}